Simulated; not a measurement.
{"material": "amorphous SiO₂/largely crystalline HfO₂ with an oxide layer of C, at 10.9×10¹⁴ cations/cm²", "family": "thinner and thicker dipole layers between amorphous silica and largely crystalline hafnia", "design": {"dopant": "C", "codopant": null, "share": 50, "cations": 12}, "added_cations_1e14_per_cm2": {"C": 10.88}, "method": "Learned potentials made this structure. NEP89 quenched the two films, and PET-MAD relaxed them, and then, with every mass set to 25 u, melted the middle of the stack at 5000 K, held it at 3200 K for 4.5 ps, cooled it to 1400 K in 9 ps and then to 100 K, and relaxed it. r²SCAN at 500 eV (PAW, Γ point, dipole correction) then relaxed it for up to 12 steps, towards 0.12 eV/Å. Atoms tagged 0 stayed where the potentials put them, and those tagged 2 moved as one body. The undoped stacks' and crystalline oxides' values were calculated beforehand in the DFT code, with the same PAW files. A threshold shift is the vacuum step of a blank, which is the same stack with a layer of HfO₂, less this stack's. In trials with C alone, at eight cations a cell, no chain of bonds joined the silica to the hafnia in 12 of 16 cells. The shift of such a cell is that of two separate faces with the oxide between them, and not of a bonded gate stack. About half of the carbon was free CO₂. The blank's layer has as many cations as this one. What HSE06 adds to the blank is taken from a blank with eight. No cell was tested for whether bonds still join the silica to the hafnia.", "check_against_measurements": "At this dose the method failed its check. With La, Al and Y, mean shifts from the blank were 0.37 V off, where predicting no shift gives 0.29, though the three came out in the measured order. From the stack with no layer, which wasn't the check's zero, they were 0.20 V off. The measured values were interpolated or scaled from other doses, and the other elements and quantities are unchecked at this one. No measured shift was compared for C.", "limits": "There is no silicon channel, gate metal or fixed charge, and the layer was put at the interface by hand. The potentials have no explicit long-range electrostatics. PET-MAD's energies favour large dipoles more than r²SCAN's do, so it probably exaggerates differences between layers. The slab's free faces can set its gap. The melt's height is fixed by an assumed volume for each oxide, which the added thickness mostly repeats.", "note": "This is one small glass. Its step scatters from glass to glass by 0.6 to 1.2 V, depending on the layer, so only the mean of many is a prediction. A state's shares are as the DFT code divides it among the atoms, and another division would give other shares.", "zero_of_the_shifts": "The blank only adds HfO₂ to HfO₂, which should shift nothing, yet its vacuum step lies 0.41 ± 0.05 V from that of the stack with no layer, for an unknown cause. So the zero of these shifts is unsure by about that much, and those from the blank were mostly more negative than the measured ones.", "r2SCAN": {"vacuum_step_hafnia_less_silica_eV": -0.981, "slab_gap_eV": 3.94, "highest_filled_state_shares": {"Si": 0.0, "O": 0.95, "Hf": 0.05, "C": 0.0}, "lowest_empty_state_shares": {"Si": 0.0, "O": 0.4, "Hf": 0.6, "C": 0.0}, "threshold_shift_V": -0.932, "largest_force_left_eV_per_angstrom": 2.075, "dopants": {"C": {"effective_coordination_number": 2.09, "oxygen_bond_angstrom": 1.174, "share_of_its_oxygens_on_Si": 0.0, "share_of_its_oxygens_on_Hf": 0.2}}, "Si_O_Si_bridges": 48, "oxygens_on_one_Si": 0, "O_O_bonds": 0}, "structure_from_the_learned_potentials": {"cell_angstrom": [10.5, 10.5, 32.0], "elements": "Si O Si O O O O O O Si O O O O Si Si O Si O Si O O O O Si O Si Si O O Si O O Si Si Si O O O Si O Si O O O Si Si Si Si O O O O O O O O O O O Si Si O O Si O O Si O O O O O O O Hf Hf O O Hf O O O Hf O O Hf O Hf O O Hf O Hf O O Hf Hf O O Hf O O Hf O O O O Hf Hf Hf O O O O O Hf O Hf O O O O O O O O Hf Hf O O O Hf Hf Hf O O O O O O Hf Hf O O O C O O C O C O O C C C C O O C O O O O O O C C O C O O O O O O O C O", "tags": "000101000011010100011110011110011111011001010010000110010001110111100011112121111121212121212111112212112121222211122122222112111221221212221222111111111111111111111111111111111111", "positions_angstrom": [[9.522, 5.212, 6.307], [1.116, 10.161, 7.517], [8.882, 2.516, 6.3], [1.514, 9.886, 11.562], [2.77, 6.05, 5.474], [6.207, 2.101, 10.805], [8.828, 3.955, 5.523], [6.67, 3.954, 8.873], [2.35, 8.626, 5.592], [1.227, 9.735, 5.928], [0.426, 7.538, 12.337], [9.155, 5.513, 12.366], [7.623, 1.512, 6.033], [4.589, 8.319, 9.931], [9.323, 7.994, 6.247], [3.393, 4.425, 9.048], [2.025, 3.406, 5.212], [4.542, 7.228, 8.758], [2.175, 1.933, 7.263], [2.677, 0.406, 11.035], [8.594, 1.201, 10.371], [0.77, 1.875, 9.413], [2.362, 1.93, 11.465], [5.944, 7.46, 7.939], [6.15, 8.318, 6.559], [4.069, 10.318, 11.613], [9.415, 7.058, 11.896], [10.279, 8.033, 9.302], [2.794, 0.314, 9.407], [8.635, 5.38, 7.674], [1.447, 2.0, 5.805], [7.394, 9.366, 10.344], [2.196, 1.453, 18.757], [7.237, 9.21, 11.96], [9.245, 4.057, 11.627], [1.34, 2.873, 10.6], [1.71, 0.561, 5.085], [4.278, 3.115, 9.367], [5.792, 8.538, 12.288], [3.375, 7.465, 6.043], [9.518, 6.581, 5.464], [7.568, 1.628, 11.564], [7.717, 8.217, 6.139], [4.251, 5.763, 9.405], [3.365, 7.484, 7.668], [2.111, 4.739, 6.188], [1.585, 8.259, 11.452], [8.258, 4.146, 8.65], [6.875, 0.624, 7.199], [3.033, 4.495, 7.484], [9.944, 7.774, 7.753], [7.366, 0.279, 12.49], [0.236, 3.435, 11.632], [5.924, 9.937, 6.651], [8.842, 2.826, 7.898], [9.927, 9.579, 9.646], [4.935, 7.755, 5.588], [0.576, 4.932, 6.687], [10.242, 9.147, 5.558], [1.3, 7.835, 9.881], [8.496, 10.294, 9.585], [5.806, 2.655, 9.327], [5.98, 1.523, 8.191], [9.349, 7.1, 10.266], [4.405, 8.726, 11.476], [8.91, 4.317, 10.084], [8.356, 8.15, 12.496], [1.67, 0.915, 8.415], [10.326, 1.927, 5.928], [8.086, 10.448, 8.044], [2.067, 4.185, 9.958], [3.09, 7.873, 11.968], [6.505, 7.128, 21.622], [0.132, 6.743, 18.374], [1.442, 4.688, 26.911], [10.471, 2.607, 22.839], [8.447, 6.132, 25.381], [9.143, 10.416, 19.218], [8.678, 8.708, 22.483], [0.156, 8.185, 22.797], [3.118, 7.103, 17.709], [0.052, 9.543, 21.115], [6.69, 2.297, 24.905], [8.587, 3.47, 20.621], [1.435, 2.244, 26.848], [7.201, 4.956, 20.696], [3.19, 3.54, 26.487], [1.382, 6.386, 23.264], [6.692, 3.547, 26.491], [2.226, 6.736, 14.846], [4.945, 9.938, 26.907], [3.374, 2.341, 22.873], [10.189, 7.54, 24.89], [3.334, 7.591, 22.777], [8.652, 1.105, 23.235], [1.897, 8.965, 22.908], [8.754, 0.132, 21.207], [6.65, 1.804, 22.628], [6.695, 10.267, 25.094], [8.448, 9.944, 26.905], [8.397, 6.622, 21.044], [3.195, 5.011, 25.095], [7.826, 3.481, 22.651], [6.623, 8.579, 22.932], [10.191, 10.266, 25.084], [5.153, 9.071, 18.386], [3.19, 2.29, 24.899], [1.941, 3.656, 22.281], [4.945, 0.881, 25.385], [10.195, 8.793, 26.473], [1.442, 0.878, 25.373], [10.184, 2.294, 24.894], [6.663, 8.05, 16.952], [4.846, 6.103, 23.36], [0.978, 4.958, 19.397], [8.443, 2.252, 26.857], [4.945, 6.129, 25.384], [8.197, 6.099, 23.225], [3.196, 8.792, 26.477], [6.705, 7.545, 24.899], [3.198, 7.538, 24.895], [3.197, 10.263, 25.087], [4.939, 4.69, 26.915], [0.346, 2.217, 14.296], [4.847, 1.039, 23.325], [1.444, 7.496, 26.843], [1.516, 1.352, 23.264], [1.396, 5.407, 21.434], [10.119, 8.726, 19.346], [8.454, 7.501, 26.856], [6.694, 5.017, 25.102], [6.012, 1.175, 15.1], [8.443, 0.885, 25.379], [1.444, 6.124, 25.377], [6.451, 5.094, 22.617], [4.938, 2.247, 26.861], [9.266, 5.267, 19.346], [4.95, 7.497, 26.854], [8.444, 4.695, 26.912], [10.194, 5.011, 25.091], [10.477, 6.991, 21.136], [6.7, 8.794, 26.483], [10.19, 3.541, 26.483], [1.446, 9.938, 26.898], [5.128, 3.403, 22.442], [8.952, 9.574, 15.13], [9.562, 9.262, 16.05], [7.157, 0.663, 17.051], [8.235, 2.937, 12.283], [9.818, 2.484, 14.758], [7.397, 1.862, 20.706], [6.585, 0.926, 16.072], [6.824, 10.317, 21.934], [5.362, 5.423, 18.296], [2.737, 1.401, 19.767], [2.564, 7.925, 18.28], [1.079, 6.61, 14.963], [5.016, 4.404, 18.716], [3.532, 2.932, 15.99], [10.202, 8.944, 16.973], [10.471, 5.659, 19.002], [9.012, 2.64, 18.475], [4.725, 8.911, 22.866], [1.564, 4.078, 16.427], [9.963, 1.86, 21.102], [10.432, 6.501, 15.091], [4.069, 9.399, 15.143], [9.634, 1.849, 17.879], [2.547, 3.504, 16.203], [2.962, 6.545, 21.106], [2.954, 9.653, 14.968], [3.274, 1.34, 20.801], [10.312, 1.254, 17.16], [1.829, 9.899, 14.812], [8.376, 7.967, 19.66], [10.032, 4.361, 21.794], [8.795, 2.744, 15.24], [4.657, 3.375, 19.121], [5.918, 8.554, 17.681], [1.997, 8.796, 18.828]]}, "structure_after_r2SCAN": {"cell_angstrom": [10.5, 10.5, 32.0], "elements": "Si O Si O O O O O O Si O O O O Si Si O Si O Si O O O O Si O Si Si O O Si O O Si Si Si O O O Si O Si O O O Si Si Si Si O O O O O O O O O O O Si Si O O Si O O Si O O O O O O O Hf Hf O O Hf O O O Hf O O Hf O Hf O O Hf O Hf O O Hf Hf O O Hf O O Hf O O O O Hf Hf Hf O O O O O Hf O Hf O O O O O O O O Hf Hf O O O Hf Hf Hf O O O O O O Hf Hf O O O C O O C O C O O C C C C O O C O O O O O O C C O C O O O O O O O C O", "tags": "000101000011010100011110011110011111011001010010000110010001110111100011112121111121212121212111112212112121222211122122222112111221221212221222111111111111111111111111111111111111", "positions_angstrom": [[9.522, 5.212, 6.307], [1.116, 10.161, 7.517], [8.882, 2.516, 6.3], [1.519, 9.874, 11.577], [2.77, 6.05, 5.474], [6.213, 2.097, 10.797], [8.828, 3.955, 5.523], [6.67, 3.954, 8.873], [2.35, 8.626, 5.592], [1.227, 9.735, 5.928], [0.438, 7.514, 12.352], [9.159, 5.505, 12.359], [7.623, 1.512, 6.033], [4.58, 8.315, 9.934], [9.323, 7.994, 6.247], [3.389, 4.423, 9.048], [2.025, 3.406, 5.212], [4.542, 7.228, 8.758], [2.175, 1.933, 7.263], [2.676, 0.396, 11.04], [8.593, 1.194, 10.378], [0.764, 1.874, 9.406], [2.356, 1.922, 11.458], [5.944, 7.46, 7.939], [6.15, 8.318, 6.559], [4.069, 10.308, 11.608], [9.423, 7.052, 11.908], [10.281, 8.031, 9.31], [2.788, 0.313, 9.411], [8.635, 5.38, 7.674], [1.447, 2.0, 5.805], [7.392, 9.37, 10.35], [1.511, 0.926, 19.401], [7.242, 9.21, 11.967], [9.244, 4.044, 11.634], [1.332, 2.865, 10.599], [1.71, 0.561, 5.085], [4.279, 3.118, 9.358], [5.796, 8.536, 12.288], [3.375, 7.465, 6.043], [9.518, 6.581, 5.464], [7.569, 1.627, 11.568], [7.717, 8.217, 6.139], [4.245, 5.765, 9.405], [3.365, 7.484, 7.668], [2.111, 4.739, 6.188], [1.588, 8.248, 11.468], [8.258, 4.146, 8.65], [6.875, 0.624, 7.199], [3.033, 4.495, 7.484], [9.944, 7.774, 7.753], [7.36, 0.278, 12.493], [0.23, 3.41, 11.642], [5.924, 9.937, 6.651], [8.842, 2.826, 7.898], [9.928, 9.578, 9.65], [4.935, 7.755, 5.588], [0.576, 4.932, 6.687], [10.242, 9.147, 5.558], [1.302, 7.836, 9.892], [8.496, 10.292, 9.588], [5.806, 2.656, 9.325], [5.98, 1.523, 8.191], [9.359, 7.099, 10.275], [4.408, 8.72, 11.482], [8.922, 4.294, 10.083], [8.367, 8.151, 12.492], [1.67, 0.915, 8.415], [10.326, 1.927, 5.928], [8.086, 10.448, 8.044], [2.062, 4.178, 9.957], [3.095, 7.867, 11.982], [5.978, 6.848, 22.118], [-0.461, 6.602, 18.943], [0.933, 4.357, 27.465], [9.966, 2.28, 23.384], [7.938, 5.802, 25.935], [8.735, 10.36, 19.571], [8.166, 8.427, 23.042], [-0.383, 7.833, 23.368], [2.672, 6.51, 18.626], [-0.492, 9.218, 21.542], [6.181, 1.966, 25.459], [8.089, 3.115, 21.108], [0.926, 1.914, 27.402], [6.699, 4.644, 21.235], [2.682, 3.209, 27.041], [0.882, 6.041, 23.816], [6.183, 3.216, 27.045], [1.904, 6.52, 15.352], [4.436, 9.608, 27.462], [2.862, 2.025, 23.444], [9.68, 7.209, 25.444], [2.806, 7.27, 23.328], [8.133, 0.745, 23.768], [1.341, 8.636, 23.406], [8.179, -0.213, 21.796], [6.118, 1.484, 23.191], [6.186, 9.936, 25.648], [7.939, 9.614, 27.459], [7.85, 6.379, 21.527], [2.686, 4.68, 25.65], [7.315, 3.152, 23.175], [6.091, 8.233, 23.514], [9.683, 9.935, 25.638], [5.133, 8.863, 18.963], [2.681, 1.959, 25.454], [1.449, 3.348, 22.813], [4.436, 0.551, 25.939], [9.686, 8.463, 27.028], [0.934, 0.548, 25.927], [9.675, 1.963, 25.448], [6.908, 8.436, 17.545], [4.354, 5.785, 23.901], [0.415, 4.778, 19.875], [7.934, 1.921, 27.411], [4.436, 5.799, 25.938], [7.682, 5.817, 23.718], [2.687, 8.462, 27.032], [6.196, 7.214, 25.453], [2.69, 7.208, 25.449], [2.688, 9.932, 25.641], [4.43, 4.36, 27.47], [-0.516, 1.885, 14.63], [4.319, 0.722, 23.881], [0.936, 7.166, 27.397], [1.011, 1.031, 23.811], [0.857, 5.095, 21.976], [9.629, 8.575, 19.753], [7.946, 7.17, 27.41], [6.185, 4.687, 25.656], [5.26, 1.645, 14.959], [7.934, 0.555, 25.933], [0.935, 5.794, 25.931], [5.952, 4.755, 23.137], [4.429, 1.917, 27.415], [8.701, 5.084, 19.868], [4.441, 7.167, 27.408], [7.935, 4.364, 27.466], [9.685, 4.681, 25.645], [9.902, 6.622, 21.769], [6.191, 8.464, 27.038], [9.681, 3.21, 27.037], [0.937, 9.608, 27.452], [4.63, 3.072, 22.994], [8.982, 9.489, 15.436], [9.492, 9.133, 16.403], [5.945, 0.781, 16.997], [8.221, 2.94, 12.289], [9.039, 2.249, 15.199], [6.873, 1.494, 21.269], [5.603, 1.21, 15.977], [6.268, 9.977, 22.515], [5.464, 5.374, 18.542], [2.138, 0.984, 20.359], [2.133, 7.409, 19.096], [0.764, 6.627, 15.199], [4.799, 4.612, 19.078], [2.575, 2.993, 16.895], [10.053, 8.704, 17.345], [9.899, 5.474, 19.537], [8.569, 2.23, 19.168], [4.208, 8.578, 23.466], [0.547, 4.083, 16.809], [9.415, 1.482, 21.697], [10.126, 6.729, 15.048], [3.79, 9.59, 15.437], [8.988, 1.123, 18.712], [1.559, 3.534, 16.852], [2.397, 6.268, 21.628], [2.654, 9.658, 15.223], [2.798, 1.063, 21.318], [9.583, 0.829, 17.715], [1.514, 9.718, 15.005], [7.891, 7.977, 20.324], [9.54, 3.983, 22.266], [8.081, 2.624, 15.728], [4.117, 3.843, 19.59], [6.032, 8.647, 18.273], [1.598, 8.376, 19.498]]}, "run_times": ["melt and quench of 2 cells with the learned potential PET-MAD, 64 runs (180 atoms): 2,877 to 6,051 s each on 4 vCPUs (AMD EPYC, Intel Xeon).", "r²SCAN relaxation, 117 runs (180 atoms): 285 to 1,718 s each on 16 vCPUs (AMD EPYC, Intel Xeon).", "HSE06 single point, 3 runs (180 atoms): 545 to 676 s each on 16 vCPUs (AMD EPYC).", "r²SCAN relaxation, 4 runs (180 atoms): 902 to 1,943 s each on 16 vCPUs (AMD EPYC, Intel Xeon)."]}